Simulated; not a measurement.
{"film": "amorphous In–Ga–Zn oxide (In:Ga:Zn = 4:1:1)", "defect": "one added H", "method": "Plane-wave PAW DFT in VASP 6.6.1, with the potentials In_d, Ga_d_GW, Zn, O and H, at 450 eV, in a periodic amorphous cell of about 72 metal atoms, made self-consistent at the one k-point (¼, ¼, ¼). Each run begins with a rough one in PBEsol, which in a charged cell gives a BRMIX warning, as it starts from neutral atoms. Every run is a single point at a structure that r²SCAN relaxed in our DFT code, in a cell that a learned potential had quenched. A defect's structure is a minimum from a search about one site. It needn't be the lowest there, nor its charge the stable one. The cell has one defect for about 100 O, and a uniform background cancels any charge. Its O are matched to the perfect film's by the least movement, which also names any vacant site, and a distance from the defect is from the nearest of that site and its H. r²SCAN and LAK are meta-GGAs, and HSE06 is a screened hybrid. A shift is a core electron's binding energy, as XPS sees it, less its element's mean in the perfect cell. An initial-state shift has no hole, and is that of the depth of r²SCAN's 1s level, for the metals too. A shift with the hole comes from the cost in total energy of taking an electron from one atom's O 1s, In 3d, Ga 2p or Zn 2p shell and out of the cell, while the valence electrons relax, without spin, and the atoms and the other core electrons are held. That cost less the 1s level's depth is set against its mean over eight O, or two atoms of that metal, drawn at random from the perfect cell, and the difference is added to the initial-state shift. A defect's cell is aligned with the perfect one on the levels of the half of the atoms that lie furthest from the defect. The atoms described are any hydroxyl's O, the nearest metal to any H on metal and, where electrons are trapped, the nearby metal or pair of metals whose spheres gain most s electrons in r²SCAN. Beside an H, those must also match the metals that hold the electrons in our DFT code. If that leaves no O or no metal, the most changed one is added, which is that within 4 Å whose 1s level the defect moves most, up or down. In, Ga and Zn count as bonded to O within 2.65, 2.35 and 2.5 Å, and to H within 2.45, 2.2 and 2.25, and H to O within 1.3.", "film's_making": "The film is modelled by 7 cubic, periodic and stoichiometric cells of 174 atoms, with no surface and no hydrogen of their own. A learned potential cooled each from a melt, at 10 K/ps from 1,900 to 700 K, at no pressure. 1 more of this film's cells was dropped for beginning to crystallise. r²SCAN relaxed the cells to zero pressure, though a cube keeps a shear stress of about 1 GPa, and aged them: it put a vacancy (neutral, and +2) or a proton at each O, or a hydride beside each metal atom, relaxed, undid that and relaxed again, and kept any form that was over 0.04 eV lower with no O–O or metal–metal bond. A wider search can still find lower ones. A sputtered or ALD film isn't made so, and its structure may differ.", "known_errors": "An initial-state shift can have the wrong sign beside a defect: in our first 450 or so defects, r²SCAN's hole added 0.4 to 1.0 eV at a hydroxyl, and took 0.3 to 1.0 eV from a metal with trapped electrons, 0.2 ± 0.1 from a hydride's metal and 0.1 ± 0.2 from an O beside a vacancy. Beside a charged defect that was alone, with no free carriers, the shifts would be roughly 0.2 eV higher for each positive charge and lower for each negative one, which can be 100% of them, and that isn't added. The few drawn atoms leave the zero of the shifts with a hole unsure by about 0.04 eV, or 8% of a shift of 0.5 eV. In five defects' cells, a cutoff of 600 eV or four k-points moved r²SCAN's shifts by at most 0.01 eV, or 2% of their mean size. Between gases, such shifts were within about 5% of those of PySCF with all electrons, though each metal had only two or three gases. No larger cell was tried, and no second code has repeated a film.", "lab_check": "Against hydroxyls' measured O 1s shifts in eight crystalline hydroxides and oxyhydroxides, r²SCAN's were 14% (0.16 eV) off on average, mostly too small, which passes our bar of 25%. LAK's and HSE06's were 12% off. In amorphous InGaZnO₄, ZnGa₂O₄ and ZnAl₂O₄, seven separations of O 1s from a metal's line, less the same in that metal's own oxide, were 92% (0.23 eV) off in r²SCAN, which misses that bar, though the sources themselves scatter by 0.1 to 0.3 eV. The shifts of metal–metal bonds in GaSe and InSe had the right sign and were 33% too small, but are too few for a test. No shift at a vacancy or a hydride was checked.", "series": "XPS shifts: added H atoms in amorphous In–Ga–Zn oxide (In:Ga:Zn = 4:1:1)", "cell": {"name": "cell 6, site 170", "atoms_with_no_defect": "In48 Ga12 Zn12 O102", "side_Å": 13.17, "film's_density_g/cm³": 6.37}, "charge": "−1", "hydrogen_is": "H on metal", "atoms_within_4_Å_of_the_defect_or_described_below,_by_their_numbers_in_this_cell,_xyz_in_Å": "H 174: 0.00 0.00 0.00; Zn 71: 1.11 -0.04 1.20; In 28: -0.29 -1.71 -0.69; O 111: -2.43 0.06 0.21; O 122: 1.67 -1.88 0.31; O 149: -0.91 -0.49 -2.41; O 106: 1.66 1.95 0.84; O 134: -0.32 0.86 2.62; Ga 53: -1.96 1.17 1.61; O 165: -1.38 2.49 0.30; O 84: 2.12 0.30 -1.93; In 39: -2.08 1.54 -1.41; Ga 57: 0.51 0.59 -2.87; O 112: -0.16 2.21 -2.49; O 170: -1.09 -2.34 2.11; O 127: -1.99 -2.76 -0.55; O 146: 1.06 -2.40 -2.35; O 157: 2.50 -0.29 2.58; In 5: 2.97 -1.65 -1.45; In 22: 2.73 2.19 -1.22; In 45: -3.05 -1.84 1.08; In 15: 0.33 3.67 0.59; In 40: -0.69 -0.92 3.62", "about_this_form": ["This form came from a search for H on metal, which usually isn't the lowest at this charge: in r²SCAN a hydroxyl beside a metal–metal bond is often lower.", "The film doesn't go back once this defect is undone, so its changes include a lasting rearrangement."], "atoms": [{"line": "O 1s of atom 111", "is": "the most changed O within 4 Å", "neighbours_(and_how_many_O_each_metal_has)": "Ga at 1.85 Å (5 O), In at 2.17 Å (6 O), In at 2.23 Å (7 O), Zn at 2.46 Å (5 O)", "from_the_defect_Å": 2.44, "in_the_perfect_film": "Ga at 1.89 Å (5 O), In at 2.27 Å (5 O), In at 2.28 Å (6 O), In at 2.34 Å (7 O)", "moved_from_there_Å": 0.63, "initial-state_shift_in_r²SCAN_eV": -0.9, "of_which_the_change_from_the_perfect_film_eV": -0.56, "shift_with_the_hole_eV": {"r²SCAN": -0.89, "LAK": -0.93, "HSE06": -0.92}}, {"line": "Zn 2p of atom 71", "is": "the nearest metal to an H on metal", "neighbours": "O at 1.97, 2.09, 2.12 and 2.21 Å; H at 1.64 Å; nearest metal In at 2.79 Å", "from_the_defect_Å": 1.64, "in_the_perfect_film": "O at 1.86, 2.01, 2.04 and 2.04 Å; nearest metal In at 2.73 Å", "moved_from_there_Å": 0.17, "initial-state_shift_in_r²SCAN_eV": 0.6, "of_which_the_change_from_the_perfect_film_eV": 0.31, "shift_with_the_hole_eV": {"r²SCAN": 0.28, "LAK": 0.24, "HSE06": 0.27}}], "other_atoms_within_4_Å": {"columns": "the atom (and its neighbours), its distance from the defect in Å, its initial-state shift in r²SCAN, and the change in that from the perfect film, in eV", "rows": ["In 28 (4 O and 1 H, was 5 O) 1.86 0.23 0.42", "O 122 (In2GaZn, was In2Zn) 2.53 0.05 0.27", "O 149 (In2Ga2) 2.62 0.14 -0.15", "O 106 (In3Zn) 2.69 0.17 -0.16", "O 134 (InGaZn2) 2.78 0.44 -0.24", "Ga 53 (5 O) 2.79 -0.53 -0.25", "O 165 (In2Ga) 2.86 -0.73 -0.17", "O 84 (In3Ga) 2.88 0.54 0.08", "In 39 (7 O) 2.95 -0.12 -0.15", "Ga 57 (4 O) 2.97 0.12 0.02", "O 112 (In2Ga) 3.33 0.01 -0.07", "O 170 (In3) 3.33 -0.57 0.10", "O 127 (In3) 3.45 -0.74 0.07", "O 146 (In3Zn) 3.53 0.31 0.11", "O 157 (In2Zn) 3.60 -0.08 0.23", "In 5 (6 O) 3.70 0.20 0.14", "In 22 (5 O) 3.71 -0.01 -0.10", "In 45 (6 O) 3.72 -0.63 -0.04", "In 15 (6 O) 3.73 -0.44 -0.10", "In 40 (6 O) 3.79 -0.01 -0.02"]}, "initial-state_shifts_in_r²SCAN_of_the_cell's_102_O": {"mean_change_from_the_perfect_film_of_the_12_within_4_Å_eV": -0.04, "greatest_eV": {"here": 0.74, "at_the_same_sites_in_the_perfect_film": 0.69}, "number_over_+0.8_eV": {"here": 0, "at_the_same_sites_in_the_perfect_film": 0}}, "rough_addition_to_the_shifts_beside_the_defect_if_it_were_alone,_with_no_background_or_free_carriers,_as_a_point_charge_in_the_film's_calculated_static_permittivity_eV": -0.18, "mean_seconds_for_one_hole_on_16_vCPUs,_with_the_last_two_starting_from_r²SCAN's_orbitals": {"the start in PBEsol": 380, "r²SCAN": 554, "LAK": 620, "HSE06": 2626}, "run_times": ["r²SCAN ground state, with core levels and field gradients, in VASP, 2 runs (174 to 175 atoms): 704 to 996 s each on 16 vCPUs (AMD EPYC).", "single points with a core hole in r²SCAN, then LAK, then HSE06, in VASP, 2 runs (175 atoms): 3,696 to 4,667 s each on 16 vCPUs (Intel Xeon).", "LAK ground state, with core levels and field gradients, in VASP (175 atoms): 636 s on 16 vCPUs (AMD EPYC).", "HSE06 ground state, with core levels and field gradients, in VASP (175 atoms): 3,221 s on 16 vCPUs (AMD EPYC)."]}